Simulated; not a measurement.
{"formula": "MgCdTeSe", "space_group": "I2_12_12_1", "property": "band gap under pressure", "method": {"name": "r²SCAN+rVV10, from cells of slightly less and more volume with the shape and atoms relaxed, at 0 K", "program": "dft", "known_error": "In our tests of r²SCAN on nine mostly stiff crystals without moments, the gap's dE/d ln V was on average 1.0 eV from the measured one and its dE/dP 7 meV per GPa, though a soft crystal's error per GPa can be many times that."}, "notes": ["The slopes leave out spin–orbit coupling, which can change them.", "The remaining notes are on the crystal's structure and ground state.", "The gap in r²SCAN+rVV10 is typically 20 to 30% too narrow, by our tests.", "With spin–orbit coupling a gap in r²SCAN+rVV10 is usually too narrow, so it needn't be nearer the real one than the gap without."], "structure": {"cell": {"a": 6.252, "b": 6.256, "c": 12.446}, "sites": [["Mg", "4c", 0, 0.25, 0.1389], ["Cd", "4c", 0, 0.25, 0.631], ["Te", "4b", 0.25, 0.0126, 0], ["Se", "4a", 0.757, 0, 0.25]], "relaxed_in": "r²SCAN+rVV10", "starting_structure": "a calculated one from the Open Quantum Materials Database"}, "values": {"gap_slope_with_pressure_meV_per_GPa": 55.8, "gap_slope_with_log_volume_eV": -2.54, "least_direct_gap_slope_with_log_volume_eV": -2.54, "hydrostatic_bulk_modulus_GPa": 45.5}, "ground_state": {"method": "r²SCAN+rVV10", "program": "dft", "energy_above_hull_meV_per_atom": 83, "band_gap_eV": 1.8, "band_gap_with_spin_orbit_eV": 1.58, "magnetic_order": "none"}, "notes_on_the_results": {"notes": ["With 2% less and more volume (steps of 0.02 in ln V), and the shape and atoms relaxed, the pressure changes by +0.95 and −0.87 GPa, which is a bulk modulus of 45.5 GPa. Each 1% of volume changes a by 0.32%, b by 0.32% and c by 0.36%.", "The r²SCAN+rVV10 gap changes by +50 meV when squeezed and by −52 meV when stretched, so dE/d ln V is −2.54 eV and dE/dP is 55.8 meV per GPa.", "The gap stays direct, so the least direct gap has nearly the same slope."]}, "run_times": {"this_property": ["r²SCAN+rVV10 relaxation in a fixed cell, 6 runs (8 atoms, 147 k-points): from 9 s (1 step) to 19 s (3 steps) on 16 vCPUs (AMD EPYC), summing to 90 s.", "r²SCAN+rVV10 single point with band energies, 3 runs (8 atoms, 36 k-points, bands at 46 k-points): 24 to 26 s each on 4 vCPUs (AMD EPYC), summing to 75 s.", "Together these used 29 vCPU-minutes."]}}